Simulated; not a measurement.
{"formula": "BiGaV2O8", "space_group": "P-3m1", "property": "large polarons", "method": {"name": "r²SCAN, by Fröhlich's model and Feynman's solution of it, from the band masses, the Born charges and the vibrations at Γ", "program": "dft", "known_error": "In our tests on six simple semiconductors and halides, the electrons' coupling lay within 20% of the value that follows from measurements in five (listed by Devreese, arXiv:cond-mat/0004497) and was half of it in CuCl (whose measured phonon we took from memory), and holes, edges of d or f bands and compounds of Pb, Bi or Po weren't tested."}, "notes": ["Spin–orbit coupling is left out. Where an edge is made of the levels of Bi, other than s levels, it can change that carrier's mass severalfold, and the other values change with the mass.", "Masses are in electron masses, at the polar phonons' energy from each band edge, and α is the Fröhlich coupling. The model leaves out short-range forces, which can trap a carrier whatever its α.", "The remaining notes are on the crystal's structure and ground state.", "With spin–orbit coupling a gap in r²SCAN is usually too narrow, so it needn't be nearer the real one than the gap without."], "caution": "Some of these results are doubtful; see the notes after them.", "values": {"electron_frohlich_coupling": null, "electron_polaron_binding_meV": null, "electron_polaron_mass_m_e": null, "hole_frohlich_coupling": null, "hole_polaron_binding_meV": null, "hole_polaron_mass_m_e": null, "mean_longitudinal_polar_phonon_meV": null}, "structure": {"cell": {"a": 5.525, "c": 6.265}, "sites": [["Bi", "1a", 0, 0, 0], ["Ga", "1b", 0, 0, 0.5], ["V", "2d", "1/3", "2/3", 0.2249], ["O", "2d", "1/3", "2/3", 0.9656], ["O", "6i", 0.1581, 0.8419, 0.3005]], "relaxed_in": "r²SCAN", "starting_structure": "a calculated one from the Alexandria database"}, "ground_state": {"method": "r²SCAN", "program": "dft", "energy_above_hull_meV_per_atom": 78, "magnetic_order": "none"}, "notes_on_the_results": {"notes": ["A vibration at Γ is imaginary, at 47i cm⁻¹, so the crystal would distort. That vibration's kinetic energy is 42% O and 42% Bi.", "ε∞ is 4.36. What follows is for the undistorted crystal, and leaves out any vibration that stays imaginary with the long wave's own field. By the others, 1/ε∞ − 1/ε₀, as a mean over directions, is 0.186. The longitudinal polar modes that screen most lie between 20 and 115 meV. One mean stands for them only roughly. Of all this, only ε∞ counts as a value.", "Electrons, at A: the conductivity mass is 2.0, and α uses ⟨√m⟩² = 2.6, over 2 bands. Summed over the polar modes, α is 5.58, and with a mean phonon of 49 meV the length √(ħ/2mω) is 5.5 Å. The polaron is bound by 301 meV, and its mass is 51. With the band's anisotropy, the coupling is taken to add to the polaron's mass as α = 7.74 would in a round band. The bands' mixing, which is left out, would make the polaron heavier. By direction and band, the masses run from about 1.1 to 39 or more, so one mass stands for them only roughly. The polaron's binding and mass are unsure, since so strongly coupled a carrier may well trap itself and hop, which a large polaron's model doesn't describe. None of these numbers for the electrons counts as a value, since the crystal would distort.", "Holes, at H: the conductivity mass is 1.7, and α uses ⟨√m⟩² = 2.3. Summed over the polar modes, α is 4.54, and with a mean phonon of 55 meV the length √(ħ/2mω) is 5.5 Å. The polaron is bound by 267 meV, and its mass is 18. With the band's anisotropy, the coupling is taken to add to the polaron's mass as α = 6.59 would in a round band. By direction and band, the masses run from about 0.74 to 5.7 or more, so one mass stands for them only roughly. The polaron's mass is unsure, since at so strong a coupling it rises steeply with any error in α, and the carrier may trap itself. None of these numbers for the holes counts as a value, since the crystal would distort.", "The remaining notes are on the crystal's structure and ground state.", "Without spin–orbit coupling, a wide gap in r²SCAN of an oxide of Bi is typically within about 10% of the measured edge of absorption."]}, "run_times": {"this_property": ["r²SCAN DFPT Γ-point phonons, permittivity and Born charges with their ground state (12 atoms, 4×4×4 k-mesh, further k-points of its own for the field's response): 28 s on 16 vCPUs (Intel Xeon).", "r²SCAN single point with band energies, 2 runs (12 atoms, 4×4×4 k-mesh): 13 s (bands at 56 k-points) and 21 s (bands at 70 k-points) on 4 vCPUs (Intel Xeon).", "Together these used 9.7 vCPU-minutes."]}}